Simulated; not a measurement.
{"formula": "CaGa4O7", "space_group": "C2/c", "property": "point defect", "of": {"defect": "Ca on Ga's site", "site_is_one_of": [["Ga", "8f", 0.121, 0.4365, 0.7447], ["Ga", "8f", 0.16, 0.0852, 0.8134]]}, "method": {"name": "r²SCAN supercell at one k-point, searched from several starting structures in PBEsol, corrected for its size, and set against HSE06's band edges", "program": "VASP 6.6.1, with our DFT code for the band edges and the permittivity, and pydefect 0.10.1 for the correction"}, "notes": ["Charges from +1 to −1 were calculated, in a supercell of 96 atoms whose images lie 10.7 Å apart. There, at one mean-value k-point, away from Γ, VASP relaxed seven defect structures with PBEsol, and then, with r²SCAN, the best at each charge that the defect held. A relaxation stops, often at its first step in the second functional, once it is predicted to gain under 4 meV more in the first or 8 meV in the second, and that gain is counted. One that runs out of steps may have up to 50 meV left. The size correction (after Kumagai and Oba) uses a static permittivity of 7.0 to 15.1 by axis.", "The remaining notes are on the crystal's structure and ground state.", "The gap in r²SCAN is typically 20 to 30% too narrow, by our tests."], "caution": "Some of these results are doubtful; see the notes after them.", "values": {"stable_charges": null, "transition_levels": null, "formation_energy_with_fermi_level_at_valence_band_top_eV": null, "formation_energy_with_fermi_level_in_mid_gap_eV": null}, "structure": {"cell": {"a": 13.113, "b": 9.119, "c": 5.617, "beta": 104.78}, "sites": [["Ca", "4e", 0, 0.2066, 0.25], ["Ga", "8f", 0.121, 0.4365, 0.7447], ["Ga", "8f", 0.16, 0.0852, 0.8134], ["O", "4e", 0, 0.464, 0.25], ["O", "8f", 0.1136, 0.25, 0.6355], ["O", "8f", 0.1141, 0.0659, 0.0935], ["O", "8f", 0.1929, 0.4384, 0.0801]], "relaxed_in": "r²SCAN", "starting_structure": "a measured one from the Crystallography Open Database"}, "ground_state": {"method": "r²SCAN", "program": "our DFT code", "energy_above_hull_meV_per_atom": 0, "magnetic_order": "none"}, "notes_on_the_results": {"notes": ["The band edges are HSE06's, by our DFT code, 4.5 eV apart. Aligned by the mean electrostatic potential, HSE06's valence-band top lies 0.79 eV below r²SCAN's, and its conduction-band bottom 0.38 eV above r²SCAN's, whose gap is 3.30 eV with the supercell's settings. Unless it is said below, a deep level stays put while those edges move, so its depth changes by that edge's shift.", "The defect's levels aren't settled, since at a charge of +1 and −1 the whole cell rearranged. Started from the same rearrangement, the perfect supercell gains nothing that matters in PBEsol, so the rearrangement is the defect's own, and reaches too far for this cell.", "These further numbers aren't settled. States at a charge of +1 and −1 aren't counted, since the whole cell rearranged. If they are counted, then by r²SCAN's own states, at +1 and −1, (+1/−1) lies 0.99 eV above the valence-band top. The formation energy in mid-gap is then 1.80 eV, under the conditions of growth that favour the defect most."], "on_the_method": {"known_error": "This sort of defect wasn't checked systematically, but donors' levels deeper than 0.1 eV were 0.4 eV from measured ones on average, and anion vacancies' 0.6 eV; formation energies were 0.5 eV off for Schottky and Frenkel pairs, nearly all in halides, and a like calculation of neutral oxygen vacancies was 0.8 eV off."}}, "run_times": {"this_property": ["Our DFT code, r²SCAN single point (24 atoms, 32 k-points): 11 s on 4 vCPUs (Intel Xeon 6975P-C).", "Our DFT code, HSE06 single point with band energies (24 atoms, 24 k-points, bands at 1 k-point): 82 s on 16 vCPUs (AMD EPYC).", "Our DFT code, r²SCAN single point with band energies (24 atoms, 60 k-points, bands at 4 k-points): 18 s on 4 vCPUs (Intel Xeon 6975P-C).", "Our DFT code, r²SCAN DFPT Γ-point phonons, permittivity and Born charges with their ground state (24 atoms, 32 k-points, further k-points of its own for the field's response): 77 s on 16 vCPUs (AMD EPYC).", "pydefect, finite-size charge corrections, 9 runs: 2 s each on 4 vCPUs, summing to 18 s.", "Its runs, timed or not, include those on the perfect crystal, and any on an element, but not those behind its hull of competing phases."]}}